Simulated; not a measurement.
{"series": "Knocking atoms off bare TiN(100), then modified (N replaced by 3 Cl: 1 in the cell, or 1.4 per nm²), along the normal", "what_changes": "the kicked atoms", "about": "These values are gathered from the members' own records, and the series may have further members that aren't given here. A pair of members is compared in the methods that have both. The methods disagree on it if two put it in opposite orders, each by more than any stated margin, and it's otherwise too close to tell if one is within that margin. Signs are counted likewise. A percentage is null where the mean size is within the margin. Agreement between methods doesn't show that they're right.", "quantities": [{"quantity": "the least kick that takes it off, in eV", "methods_and_checks": ["Molecular dynamics in r²SCAN in VASP, on few k-points, with each threshold found to within 3%. Where surfaces are compared, each has one site, chosen for its few bonds to the host, and beside a foreign atom if any is. It needn't be the easiest site. A group's atoms all get the same velocity, and the threshold for a recoil of just one of them could be quite different. A sample was searched again in other functionals. Three thresholds in r²SCAN were checked against electron-beam damage. A threshold's largest part is the energy to free an atom, which was checked by 24 elements' cohesive energies, without zero-point or spin–orbit terms. In r²SCAN those are a mean of 0.36 eV (6%) off, and the differences between elements 0.51 eV (25%), of which 94% have the right sign. The three thresholds meet the marks that were set beforehand, and those differences miss theirs, of 20%. Neither check has a surface of this sort, so it's unchecked."], "members": [{"member": "Cl from atom 63, with 1 bond to Ti", "note": "Its own record lists doubts.", "r²SCAN": 4.17}, {"member": "Cl from atom 65, with 4 bonds to Ti", "note": "Its own record lists doubts.", "r²SCAN": 4.71}, {"member": "Ti from atom 48, with 5 bonds to Cl and N", "note": "TiCl₂ leaves. It probably has to squeeze past another atom.", "r²SCAN": 8.93}, {"member": "TiCl from atom 48, with 7 bonds to N and Ti", "note": "TiCl₃ leaves.", "r²SCAN": 9.51}]}, {"quantity": "the frozen removal energy, in eV", "methods_and_checks": ["In VASP, on few k-points. The energy to take the kicked atoms far away with every atom frozen, theirs and the slab's, as single points on the r²SCAN structure. The slab and the free atoms are each neutral, and each the lowest that a few starting spins led to. The other methods start from r²SCAN's electronic states, and only rVV10 has long-range dispersion. Nothing relaxes, so it's more than a desorption energy. It can't be measured."], "members": [{"member": "Cl from atom 63, with 1 bond to Ti", "note": "Its own record lists doubts.", "r²SCAN": 4.28, "r²SCAN+rVV10": 4.42, "PBEsol": 4.29, "RPBE": 3.83}, {"member": "Cl from atom 65, with 4 bonds to Ti", "note": "Its own record lists doubts.", "r²SCAN": 4.58, "r²SCAN+rVV10": 4.76, "PBEsol": 4.78, "RPBE": 4.07}, {"member": "Ti from atom 48, with 5 bonds to Cl and N", "r²SCAN": 8.63, "r²SCAN+rVV10": 8.96, "PBEsol": 10.12, "RPBE": 8.2}, {"member": "TiCl from atom 48, with 7 bonds to N and Ti", "r²SCAN": 9.3, "r²SCAN+rVV10": 9.78, "PBEsol": 10.68, "RPBE": 8.39}], "agreement": {"margin": 0.1, "all methods": {"on_each_member's_sign": {"agree": 4, "disagree": 0}, "on_each_pair's_order": {"agree": 6, "disagree": 0}}, "r²SCAN+rVV10 against r²SCAN": {"on_each_member's_sign": {"agree": 4, "disagree": 0}, "on_each_pair's_order": {"agree": 6, "disagree": 0}, "mean_difference": 0.282, "mean_absolute_difference_as_percent_of_the_mean_size": 4.2, "mean_absolute_difference_in_changes_between_members_as_percent_of_their_mean_size": 6.1}, "PBEsol against r²SCAN": {"on_each_member's_sign": {"agree": 4, "disagree": 0}, "on_each_pair's_order": {"agree": 6, "disagree": 0}, "mean_difference": 0.77, "mean_absolute_difference_as_percent_of_the_mean_size": 11.5, "mean_absolute_difference_in_changes_between_members_as_percent_of_their_mean_size": 29.4}, "RPBE against r²SCAN": {"on_each_member's_sign": {"agree": 4, "disagree": 0}, "on_each_pair's_order": {"agree": 6, "disagree": 0}, "mean_difference": -0.575, "mean_absolute_difference_as_percent_of_the_mean_size": 8.6, "mean_absolute_difference_in_changes_between_members_as_percent_of_their_mean_size": 7.8}}}]}